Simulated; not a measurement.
{"formula": "Ag2ZnSnTeS3", "space_group": "Cm", "property": "piezoelectric response", "method": {"name": "r²SCAN+rVV10, from the Berry phases and stresses of strained cells, the Born charges and the vibrations at Γ, at 0 K, with the response to a field in r²SCAN", "program": "dft", "known_error": "In our tests of r²SCAN on three crystals like wurtzite, d₃₃ was 2 to 20% from the measured one, and a soft crystal's coefficients, or those whose electrons' and atoms' parts largely cancel, can be much further off."}, "notes": ["The coefficients are the independent ones of one domain, in Voigt's notation, with x along a and y in the plane of a and b. e is for a held strain, and d for a free crystal.", "The values leave out spin–orbit coupling.", "The remaining notes are on the crystal's structure and ground state.", "r²SCAN+rVV10 puts Cu's and Ag's filled d levels too high, so such a compound's gap is typically 0.6 to 1.1 eV too narrow, and can close."], "caution": "Some of these results are doubtful; see the notes after them.", "structure": {"cell": {"a": 8.11, "b": 7.781, "c": 7.404, "beta": 123.28}, "sites": [["Ag", "4b", 0, 0.2048, 0], ["Zn", "2a", 0.4929, 0, 0.458], ["Sn", "2a", 0.9841, 0, 0.4739], ["Te", "2a", 0.3864, 0, 0.7382], ["S", "2a", 0.8362, 0, 0.6823], ["S", "4b", 0.372, 0.2468, 0.2395]], "relaxed_in": "r²SCAN+rVV10", "starting_structure": "a calculated one from the Open Quantum Materials Database"}, "values": {"largest_longitudinal_e_C_per_m2": 0.25, "largest_longitudinal_d_pC_per_N": 5.8, "largest_shear_d_pC_per_N": 10.7, "size_of_hydrostatic_d_pC_per_N": 0.8, "largest_longitudinal_g_mV_m_per_N": 58.3, "largest_thickness_coupling_k2_percent": 0.7, "largest_shear_thickness_coupling_k2_percent": 1.9, "largest_clamped_film_e31f_C_per_m2": 0.3, "largest_harvesting_figure_GPa": 1.0, "e_C_per_m2": {"e11": 0.03, "e12": -0.01, "e13": -0.04, "e15": 0.18, "e24": -0.21, "e26": -0.01, "e31": 0.14, "e32": -0.19, "e33": -0.1, "e35": 0.02}, "d_pC_per_N": {"d11": 1.2, "d12": 0.4, "d13": -1.5, "d15": 10.6, "d24": -9.6, "d26": -2.4, "d31": 3.7, "d32": -2.1, "d33": -2.4, "d35": 1.2}, "elastic_constants_GPa": {"C11": 90.2, "C12": 30.1, "C13": 54.3, "C22": 89.2, "C23": 48.0, "C33": 81.9, "C44": 21.6, "C55": 17.4, "C66": 7.2, "C15": -0.6, "C25": -1.2, "C35": -0.3, "C46": -0.8}}, "ground_state": {"method": "r²SCAN+rVV10", "program": "dft", "energy_above_hull_meV_per_atom": 80, "magnetic_order": "none"}, "notes_on_the_results": {"notes": ["The longitudinal e is largest in size along (x, y, z) = (0.00, 0.78, 0.63), at −0.25 C/m². Of that, +0.71 comes from the electrons with the atoms held, and −0.96 from the atoms' shifts.", "A plate's most nearly longitudinal thickness vibration has a coupling k² of up to 0.7%, with the plate's normal along (x, y, z) = (0.03, 0.76, 0.65). Along it, the static permittivity with the cell held is 10.9, and the stiffness against stretching is 89 GPa. A shear thickness vibration's k² is up to 1.9%, with the normal along (x, y, z) = (−1.00, 0.00, 0.04). Its motion is along (x, y, z) = (0.05, 0.00, 1.00), with an e of 0.18 C/m² in size and a stiffness at zero field of 17.3 GPa. The static permittivity along that normal is 11.2.", "In a film that its substrate holds in the plane, the transverse coefficient e₃₁,f, which is the charge on its faces for a stretch in the plane, is up to 0.30 C/m² in size, with the film's normal along (x, y, z) = (0.86, 0.00, 0.52). With that normal, e₃₁,f is −0.30 C/m² for a stretch along (x, y, z) = (−0.52, 0.00, 0.86), against −0.18 for one across that. Of the −0.30, +0.76 comes from the electrons with the atoms held, and −1.06 from the atoms' shifts. The harvesting figure e₃₁,f²/ε is up to 1.0 GPa, with the normal along (x, y, z) = (0.85, 0.00, 0.52), where the film's relative permittivity is 11.0.", "In size, the largest longitudinal d is 5.8 pC/N, along (x, y, z) = (0.87, 0.00, 0.50). The largest voltage coefficient g of a plate with electrodes on its faces, which is d over the free crystal's permittivity, both along its normal, is 58.3 mV m/N, along (x, y, z) = (0.86, 0.00, 0.51). The largest shear coefficient of any cut is 10.7 pC/N in size, with the field along (x, y, z) = (−1.00, 0.00, 0.05), and the shear in a plane that contains the field. The hydrostatic coefficient, which is the polarisation that an equal pressure on all sides gives, is 0.8 pC/N in size.", "The electrons' and the atoms' parts largely cancel, so e and the figures that follow from it are rough."]}, "run_times": {"this_property": ["r²SCAN+rVV10 finite-difference Γ-point phonons with their ground state (8 atoms, 180 k-points): 2.6 min on 16 vCPUs (AMD EPYC).", "r²SCAN DFPT permittivity and Born charges with their ground state (8 atoms, 180 k-points, further k-points of its own for the field's response): 1.8 min on 16 vCPUs (AMD EPYC).", "r²SCAN+rVV10 single point with Berry-phase polarisation, 9 runs (8 atoms, 8×8×8 k-mesh): 43 s to 2.2 min each on 16 vCPUs (AMD EPYC), summing to 11 min.", "Together these used 4.1 vCPU-hours."]}}